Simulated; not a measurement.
{"formula": "CeRhSi", "space_group": "Pnma", "property": "Bader charges", "method": {"name": "r²SCAN, with Bader's analysis of the density", "program": "our DFT code", "known_error": "In our tests on over 100 crystals, our DFT code's and VASP's mean charges of an element differed by 0.01 e in the median, and by about 0.3 e at most, in perchlorates, where our DFT code's match a calculation with all the electrons."}, "notes": ["A Bader charge is not an oxidation state: in a salt it's usually smaller, and in an alloy it also counts how the atoms share the space.", "Our own script averages the atoms' charges, and gives any maximum of the density on a bond between two like atoms of a non-metal or metalloid to those atoms.", "The remaining notes are on the crystal's structure and ground state.", "r²SCAN leaves the 4f electron of trivalent Ce at the Fermi level, which can make an insulator a metal. A partly filled 4f shell has several states in r²SCAN, and a calculation can end in one that is up to 0.1 eV per atom above the lowest.", "In our tests on intermetallic compounds and pnictides of trivalent Ce, HSE06 closed so narrow a gap in about half, and widened it in most others. So the gap in r²SCAN can be too wide as well as too narrow, and the crystal may be a metal.", "r²SCAN can choose the wrong magnetic order, or give one to a crystal that really has none."], "caution": "The crystal's structure or ground state is in some doubt; see the notes after the results.", "structure": {"cell": {"a": 7.407, "b": 4.365, "c": 6.85}, "sites": [["Ce", "4c", 0.0118, 0.25, 0.1612], ["Rh", "4c", 0.367, 0.25, 0.9284], ["Si", "4c", 0.1922, 0.25, 0.6129]], "relaxed_in": "r²SCAN", "starting_structure": "a calculated one from the Alexandria database"}, "values": {"mean_charges_e": {"Ce": 1.28, "Rh": -1.08, "Si": -0.2}, "mean_basin_volumes_Å3": {"Ce": 19.2, "Rh": 19.8, "Si": 16.3}}, "ground_state": {"method": "r²SCAN", "program": "our DFT code", "energy_above_hull_meV_per_atom": 2, "magnetic_order": "antiferromagnetic", "kind_of_order_is_decided_in_this_method": false}, "notes_on_the_results": {"notes": ["The remaining notes are on the crystal's structure and ground state.", "The magnetic order is undecided, since the states that were compared may fill their orbitals differently."]}, "run_times": {"this_property": ["Our DFT code, r²SCAN single point with Bader charges (12 atoms, 168 k-points, spin-polarised): 9.9 min on 4 vCPUs (Intel Xeon)."]}}